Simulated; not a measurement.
{"formula": "KBrF4", "space_group": "I4/mcm", "property": "orbital make-up of the electronic states", "method": {"name": "r²SCAN, with Löwdin's projections of the states", "program": "our DFT code", "known_error": "In our tests on 61 crystals, our DFT code and VASP agreed within 0.05 eV on a centre and 1 point on a share nine times in ten, but another choice of orbitals often changes a share by 10 to 60% of itself, and typically moves a centre by 0.1 eV, or by 0.3 for an early metal's d and 0.7 for a metal's p."}, "notes": ["Our DFT code projects the states on free atoms' orbitals, made orthogonal by Löwdin's method, and our own script averages over energy, so counts and shares are approximate.", "A shell's centre is the mean energy of the middle 80% of its filled states, over all its element's atoms, and its marks are the means around their 10% and 90% points. Its count includes its share of the bonds, so a formally empty shell has one too.", "What a shell has below the lowest energy that is counted, as in the 2s bands of N, O and F, is left out, so its count can be short.", "Energies are from the valence-band top, and states are counted down to −12 eV, or −17 for K 3p. A shell may have gaps between its marks, so its centre is a mean and needn't be a level. Weight in a distant band can pull a mark far out, and the centre too.", "The shares of the highest filled and the lowest empty state are means over any states that are degenerate with them. Those within 0.3 eV can differ, since a flatter band nearby can outweigh that state.", "The rest of the states lies in shells that aren't named, such as most elements' outer s, or in no orbital, as between the atoms. Most metals' empty p shells aren't projected on, so their neighbours' counts and shares take in part of that weight.", "These states are calculated without spin–orbit coupling, which would split Br 4p.", "The remaining notes are on the crystal's structure and ground state.", "The gap of a halide in r²SCAN is typically 25 to 35% too narrow, by our tests."], "caution": "The crystal's structure or ground state is in some doubt; see the notes after the results.", "values": {"filled_shells": {"K 3p": {"electrons_per_atom": 6.0, "centre_eV": -10.37, "lower_mark_eV": -10.4, "upper_mark_eV": -10.3}, "Br 4p": {"electrons_per_atom": 3.3, "centre_eV": -3.79, "lower_mark_eV": -6.4, "upper_mark_eV": 0.0}, "F 2p": {"electrons_per_atom": 5.5, "centre_eV": -2.86, "lower_mark_eV": -5.6, "upper_mark_eV": -1.5}}, "shares_within_0.3_eV_of_the_valence_band_top_percent": {"Br 4p": 56, "F 2p": 43, "the rest": 1}, "shares_within_0.3_eV_of_the_conduction_band_bottom_percent": {"Br 4p": 55, "F 2p": 33, "the rest": 12}, "shares_of_the_highest_filled_state_percent": {"Br 4p": 56, "F 2p": 43, "the rest": 1}, "shares_of_the_lowest_empty_state_percent": {"Br 4p": 52, "F 2p": 30, "the rest": 17}}, "structure": {"cell": {"a": 6.17, "c": 11.058}, "sites": [["K", "4a", 0, 0, 0.25], ["Br", "4d", 0, 0.5, 0], ["F", "16l", 0.1551, 0.6551, 0.1226]], "relaxed_in": "r²SCAN", "starting_structure": "a measured one from the Crystallography Open Database"}, "ground_state": {"method": "r²SCAN", "program": "our DFT code", "energy_above_hull_meV_per_atom": 0, "magnetic_order": "none"}, "notes_on_the_results": {"notes": ["The highest energy at which K 3p holds most of the states is −10.32 eV, and the next band begins 3.65 eV above that.", "The remaining notes are on the crystal's structure and ground state.", "Learned potentials relaxed some other structures of this formula and put them higher, and DFT didn't calculate them, so one may still be lower."]}, "run_times": {"this_property": ["Our DFT code, r²SCAN single point with density of states (12 atoms, 5×5×5 k-mesh, 11×11×11 k-mesh for the density of states): 9 s on 16 vCPUs (AMD EPYC)."]}}